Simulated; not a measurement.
{"formula": "PbGaPuO5", "space_group": "C2/c", "property": "magnetic ground state among collinear orders", "method": {"name": "r²SCAN+U (U = 1 eV on Pu)", "program": "dft", "known_error": "Our tests don't give its error for the magnetic order of a compound of Np or Pu, and it can choose the wrong order, or give one to a crystal that really has none."}, "notes": ["The moments are spins alone, and a site's is that within a sphere whose radius is about 0.4 of its atom's shortest bond.", "A label such as O1 counts that element's sites, in the structure's order.", "The values with spin–orbit coupling rest on a further run, with no atom moved and the spins started along c. All the others leave it out. A small change in an actinide's spin doesn't show that the coupling matters little.", "The moments on plutonium are the spins alone, without the orbital moment, which opposes the spin and is usually as large or larger. The real moments on plutonium, and their order, may be quite different, or they may vanish."], "caution": "Some of these results are doubtful; see the notes after them.", "structure": {"cell": {"a": 7.095, "b": 9.642, "c": 7.83, "beta": 113.88}, "sites": [["Pb", "4e", 0, 0.3326, 0.25], ["Ga", "4e", 0, 0.6845, 0.25], ["Pu", "4a", 0, 0, 0], ["O", "4e", 0, 0.0804, 0.25], ["O", "8f", 0.1061, 0.2059, 0.6159], ["O", "8f", 0.1891, 0.4374, 0.9145]], "relaxed_in": "r²SCAN+U (U = 1 eV on Pu)", "starting_structure": "a calculated one from the Alexandria database"}, "values": {"magnetic_order": "ferromagnetic", "kind_of_order_is_decided_in_this_method": true, "net_moment_μB_per_formula_unit": 3.0, "magnetisation_T": 0.29, "site_moments_μB": {"Pu": 2.77, "O1": -0.06, "O2": -0.03, "O3": -0.04}, "with_spin_orbit": {"sizes_of_spin_moments_μB": {"Pu": 2.59}, "net_spin_moment_μB_per_formula_unit": 2.84}, "without_it_on_the_same_k_points": {"sizes_of_spin_moments_μB": {"Pu": 2.77}, "net_spin_moment_μB_per_formula_unit": 3.0}, "list_of_orders": [{"order": "parallel spins", "energy_meV_per_magnetic_atom": 0}, {"order": "spins opposed in none of the Pu–Pu pairs at 3.92 Å and 1/4 at 5.99 Å", "energy_meV_per_magnetic_atom": 0.8}, {"order": "spins opposed in none of the Pu–Pu pairs at 3.92 Å and all at 5.99 Å", "energy_meV_per_magnetic_atom": 2.2}, {"order": "spins opposed in none of the Pu–Pu pairs at 3.92 Å and half at 5.99 Å", "energy_meV_per_magnetic_atom": 2.4}, {"order": "spins opposed in all of the Pu–Pu pairs at 3.92 Å and half at 5.99 Å", "energy_meV_per_magnetic_atom": 12.8}]}, "ground_state": {"method": "r²SCAN+U", "program": "dft", "energy_above_hull_meV_per_atom": 117}, "notes_on_the_results": {"notes": ["By their coarse meshes of k-points, the list's energies can be several meV off.", "This is the lowest state found from ten collinear starts. The list's distances and energies, per Pu, are from rougher runs with fewer k-points, on the structure relaxed from parallel spins. With the full k-points, and relaxed only where that promised a gain, the best other state of short period (spins opposed in none of the pairs at 3.92 Å and all at 5.99 Å) lies 2.5 meV per Pu higher. An order that turns over less often, as with two layers up and two down, or unevenly, as with one spin in four, lies closer to parallel spins, at +1.2 meV per Pu with the full k-points, but isn't counted as the best other state. The list leaves out further states, from +7.5 up.", "The electrons with a U may settle in several states, and this is the lowest that a search found in this cell."]}}